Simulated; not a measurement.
{"formula": "AgCSO3F3", "space_group": "R-3", "property": "refractive index and optical absorption", "method": {"name": "r²SCAN+rVV10 by independent particles, moved to HSE06's gap, without excitons, local fields, phonons or spin–orbit coupling", "program": "dft", "known_error": "In our tests on 54 crystals with direct gaps over 1.2 eV, it missed the refractive index measured below the gap by 3% on average, while Abbe numbers were about a quarter too high, and absorption near the edge was often only half the measured."}, "notes": ["Local fields would lower the index and the absorption most for light polarised perpendicular to its layers. In our tests on four layered semiconductors, that index less the one within the layers was 0.2 to 0.6 too high, so a large birefringence may be half the real one, and a small one many times too small or of the wrong sign.", "The remaining notes are on the crystal's structure and ground state.", "r²SCAN+rVV10 puts Cu's and Ag's filled d levels too high, so such a compound's gap is typically 0.8 to 1.5 eV too narrow, and can close."], "structure": {"cell": {"a": 5.147, "c": 32.539}, "sites": [["Ag", "6c", 0, 0, 0.1654], ["C", "6c", 0, 0, 0.3831], ["S", "6c", 0, 0, 0.4399], ["O", "18f", 0.0072, 0.2784, 0.451], ["F", "18f", 0.0276, 0.2562, 0.6304]], "relaxed_in": "r²SCAN+rVV10", "starting_structure": "a measured one from the Crystallography Open Database"}, "values": {"refractive_index_at_long_wavelengths": 1.58, "electronic_permittivity": 2.51, "refractive_index_at_589_nm": 1.6, "refractive_index_at_589_nm_by_polarisation": {"across c": 1.61, "along c": 1.57}, "birefringence_at_long_wavelengths": 0.036, "birefringence_at_589_nm": 0.035, "abbe_number": 60, "onset_of_direct_absorption_at_1_per_μm_eV": 5.61, "onset_above_band_gap_eV": 0.89, "onset_of_direct_absorption_at_10_per_μm_eV": 7.0, "direct_absorption_at_589_nm_per_μm": 0, "efficiency_of_an_ideal_solar_cell_0.5_μm_thick_by_direct_absorption_percent": 0.0}, "ground_state": {"method": "r²SCAN+rVV10", "program": "dft", "energy_above_hull_meV_per_atom": 127, "magnetic_order": "none"}, "notes_on_the_results": {"notes": ["Every transition is moved up by 1.51 eV, which makes the least direct gap 5.45 eV, as in HSE06. The band gap in HSE06 is 4.72 eV, and without phonons nothing is absorbed between the two.", "The transition across r²SCAN+rVV10's least direct gap, at Γ, is forbidden or nearly so: its Kane energy 2|p|²/m is under 0.01 eV. The first transition at that point whose mean Kane energy is 1 eV or more lies 1.38 eV higher.", "Some polarisation reaches 1 per μm at 5.51 eV, and at 5.77 eV all of them do, a spread of 0.26 eV. By axis, it is first reached at 5.77 eV across c and 5.51 eV along c.", "Up to 12 eV, the mean ε₂, smoothed, has peaks of 2.5 at 9.5 eV, 2.4 at 11.3 eV and 2.4 at 11.7 eV.", "The onsets share the error of HSE06's gap. In our tests on crystals other than halides to which it gave 4 to 6 eV, HSE06 missed 14 measured band gaps by 0.4 eV on average, nearly always too narrow, and 28 edges of absorption by as much, either way.", "The remaining notes are on the crystal's structure and ground state.", "Its volume ends 6% smaller than in the measured structure from which it began. The calculation leaves out thermal and zero-point expansion."]}, "run_times": {"this_property": ["HSE06 single point with band energies (18 atoms, 25 k-points, bands at 1 k-point): 23 s on 16 vCPUs (AMD EPYC).", "r²SCAN+rVV10 single point with independent-particle optics, 2 runs (18 atoms, 98 k-points): 19 s (1 k-point for the optics, 32 empty bands) and 2.5 min (54 empty bands) on 4 vCPUs (AMD EPYC).", "Together these used 17 vCPU-minutes."]}}